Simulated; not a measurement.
{"material": "amorphous SiO₂/largely crystalline HfO₂ with an oxide layer of 75% Zr and 25% Sn", "family": "dipole layers between amorphous silica and largely crystalline hafnia", "design": {"dopant": "Zr", "codopant": "Sn", "share": 25}, "added_cations_1e14_per_cm2": {"Sn": 1.81, "Zr": 5.44}, "method": "Learned potentials made this structure. NEP89 quenched the two films, and PET-MAD relaxed them, and then, with every mass set to 25 u, melted the middle of the stack at 5000 K, held it at 3200 K for 4.5 ps, cooled it to 1400 K in 9 ps and then to 100 K, and relaxed it. r²SCAN at 500 eV (PAW, Γ point, dipole correction) then relaxed it for up to 12 steps, towards 0.12 eV/Å. Atoms tagged 0 stayed where the potentials put them, and those tagged 2 moved as one body. The undoped stacks' and crystalline oxides' values were calculated beforehand in the DFT code, with the same PAW files. A threshold shift is the vacuum step of a blank, which is the same stack with a layer of HfO₂, less this stack's.", "check_against_measurements": "This method missed its check: for six elements, differences between mean shifts were 0.32 V off, where 0.25 was allowed and predicting no change gives 0.44. That supports a large change's direction, and not its size. The other quantities are unchecked. No measured shift was compared for Sn. No measured shift was compared for Zr.", "limits": "There is no silicon channel, gate metal or fixed charge, and the layer was put at the interface by hand. The potentials have no explicit long-range electrostatics. PET-MAD's energies favour large dipoles more than r²SCAN's do, so it probably exaggerates differences between layers. The slab's free faces can set its gap. The melt's height is fixed by an assumed volume for each oxide, which the added thickness mostly repeats.", "note": "This is one small glass. Its step scatters from glass to glass by 0.6 to 1.2 V, depending on the layer, so only the mean of many is a prediction. A state's shares are as the DFT code divides it among the atoms, and another division would give other shares.", "zero_of_the_shifts": "The blank only adds HfO₂ to HfO₂, which should shift nothing, yet its vacuum step lies 0.26 ± 0.05 V from that of the stack with no layer, for an unknown cause. So the zero of these shifts is unsure by about that much, and those from the blank were mostly more negative than the measured ones. This layer's mean shift is negative from the blank and positive from the stack with no layer, so the calculation doesn't show which way it moves a threshold.", "threshold_shift_of_all_cells_V": {"mean": -0.15, "standard_error": 0.069, "cells": 124, "mean_from_the_stack_with_no_layer": 0.107}, "r2SCAN": {"vacuum_step_hafnia_less_silica_eV": -1.429, "slab_gap_eV": 3.858, "highest_filled_state_shares": {"Si": 0.0, "O": 0.96, "Hf": 0.02, "Sn": 0.0, "Zr": 0.02}, "lowest_empty_state_shares": {"Si": 0.0, "O": 0.53, "Hf": 0.16, "Sn": 0.27, "Zr": 0.04}, "threshold_shift_V": 0.024, "largest_force_left_eV_per_angstrom": 0.071, "dopants": {"Sn": {"effective_coordination_number": 5.32, "oxygen_bond_angstrom": 2.053, "share_of_its_oxygens_on_Si": 0.18, "share_of_its_oxygens_on_Hf": 0.73}, "Zr": {"effective_coordination_number": 4.83, "oxygen_bond_angstrom": 2.059, "share_of_its_oxygens_on_Si": 0.32, "share_of_its_oxygens_on_Hf": 0.41}}, "Si_O_Si_bridges": 44, "oxygens_on_one_Si": 8, "O_O_bonds": 0}, "structure_from_the_learned_potentials": {"cell_angstrom": [10.5, 10.5, 29.0], "elements": "Si O Si O O Si Si O Si O O O O Si O Si O O O O Si O Si O O Si Si Si O O O O Si O O Si O O O Si O O O Si O Si O O O O O O O Si Si O O O O O O O Si Si Si O Si O O Si O O O Hf O O O Hf Hf O Hf O O O O O O O O O O Hf O O O Hf O O O Hf O O O O O Hf O O O Hf O Hf O Hf Hf O Hf O O O O O Hf Hf O Hf Hf O O O Hf O Hf Hf O O Hf O O O Hf O Hf Hf O O O Sn Zr O O O O O Zr O O Zr O O O Zr O Sn Zr O Zr O", "tags": "000011000110111111111010000111101010110101001101010011001110000000001100122111212212122122211111112122112221221221221211122211112212211221222111111111111111111111111111", "positions_angstrom": [[4.75, 7.036, 8.541], [2.42, 5.132, 5.795], [0.911, 1.338, 6.06], [9.968, 1.146, 5.291], [8.134, 0.781, 12.009], [7.356, 5.708, 9.258], [4.015, 5.354, 6.173], [6.361, 6.863, 8.751], [9.177, 10.267, 5.724], [10.137, 7.777, 9.568], [5.455, 0.924, 11.768], [8.077, 5.046, 7.894], [1.799, 1.445, 13.766], [4.152, 0.711, 10.82], [6.445, 4.747, 10.201], [0.493, 0.466, 13.614], [3.127, 4.46, 10.071], [9.652, 7.842, 12.276], [4.516, 0.709, 9.246], [2.001, 8.81, 9.463], [1.745, 4.743, 9.279], [4.184, 5.686, 7.782], [3.001, 8.393, 10.684], [8.884, 2.545, 8.006], [4.571, 6.675, 5.385], [6.017, 2.934, 6.148], [1.333, 4.062, 6.389], [6.898, 1.518, 11.331], [2.298, 7.665, 11.921], [8.438, 9.238, 10.622], [3.538, 9.808, 11.293], [9.097, 10.41, 7.364], [0.523, 4.271, 12.011], [2.568, 8.235, 5.404], [3.171, 1.968, 11.067], [8.727, 3.839, 7.033], [0.066, 0.04, 12.086], [6.967, 1.338, 9.703], [7.56, 3.459, 5.943], [9.086, 7.763, 10.773], [10.188, 4.301, 6.395], [7.116, 3.0, 11.854], [1.618, 2.688, 5.554], [0.97, 7.788, 8.757], [1.593, 6.286, 8.861], [9.264, 0.056, 11.127], [4.386, 8.223, 7.481], [9.878, 3.264, 12.507], [6.209, 0.022, 7.4], [9.77, 0.826, 9.801], [0.701, 8.116, 7.222], [10.209, 9.089, 5.204], [0.603, 4.279, 10.366], [3.34, 3.543, 11.364], [6.171, 10.5, 5.77], [0.667, 1.459, 7.66], [8.27, 6.423, 10.403], [4.721, 3.959, 12.033], [4.147, 7.453, 9.989], [5.818, 1.536, 5.309], [7.659, 10.104, 5.194], [1.819, 3.884, 7.91], [4.148, 8.184, 5.858], [5.887, 1.155, 8.51], [1.2, 8.951, 5.918], [4.926, 4.071, 5.755], [9.696, 1.158, 8.25], [5.078, 9.391, 5.269], [4.245, 4.069, 19.876], [6.286, 4.369, 11.788], [1.77, 10.483, 5.93], [5.759, 2.565, 7.719], [4.236, 7.632, 20.029], [4.347, 2.411, 23.382], [0.347, 9.415, 21.793], [4.645, 4.317, 14.944], [3.975, 2.469, 17.913], [5.368, 9.351, 19.658], [7.013, 7.661, 22.279], [2.472, 0.48, 16.439], [4.349, 5.91, 23.381], [3.204, 0.662, 23.803], [9.198, 9.464, 18.112], [5.646, 7.66, 23.751], [9.339, 6.03, 17.859], [0.349, 5.913, 21.793], [5.597, 9.414, 21.795], [0.557, 3.719, 14.903], [0.394, 4.161, 23.748], [8.123, 2.411, 21.99], [8.125, 5.911, 21.988], [0.338, 5.306, 16.244], [6.808, 7.785, 20.167], [7.204, 2.706, 14.685], [1.398, 2.456, 18.272], [2.78, 7.614, 18.592], [6.399, 1.6, 17.816], [9.451, 4.261, 19.732], [8.453, 4.161, 23.801], [0.108, 5.916, 19.696], [5.594, 2.412, 21.794], [3.205, 7.662, 23.803], [8.84, 4.536, 15.837], [1.514, 7.589, 20.18], [0.344, 2.41, 21.79], [9.598, 2.41, 23.378], [3.202, 4.162, 23.806], [6.364, 7.088, 15.651], [5.644, 4.16, 23.751], [9.601, 9.41, 23.381], [6.731, 0.593, 20.123], [9.598, 5.91, 23.378], [0.397, 0.662, 23.75], [8.015, 4.321, 18.055], [1.762, 4.161, 22.277], [2.875, 9.412, 21.991], [2.78, 4.152, 18.389], [5.597, 5.911, 21.794], [9.476, 0.683, 19.947], [9.502, 7.663, 19.931], [1.508, 4.262, 20.1], [8.455, 0.663, 23.806], [4.349, 9.412, 23.38], [7.012, 0.661, 22.28], [6.761, 3.967, 19.837], [0.14, 9.463, 19.699], [5.349, 5.815, 19.668], [6.834, 6.082, 18.328], [2.872, 2.412, 21.992], [2.876, 5.91, 21.991], [5.368, 2.331, 19.534], [5.645, 0.663, 23.752], [1.761, 0.661, 22.276], [2.608, 0.768, 18.376], [4.163, 8.991, 17.911], [8.124, 9.412, 21.997], [1.764, 7.661, 22.277], [4.195, 0.568, 19.689], [8.455, 7.658, 23.805], [0.396, 7.663, 23.749], [7.011, 4.161, 22.277], [1.375, 5.989, 18.081], [8.064, 7.697, 18.541], [10.477, 2.47, 19.688], [1.45, 0.68, 20.143], [8.956, 2.407, 18.11], [2.156, 3.85, 12.493], [9.204, 2.974, 14.397], [5.352, 8.755, 16.21], [5.469, 0.123, 15.581], [6.74, 5.287, 13.029], [3.985, 1.94, 14.758], [2.3, 4.37, 16.382], [6.702, 9.241, 18.021], [3.149, 10.5, 14.762], [1.204, 9.559, 14.121], [0.674, 6.816, 15.174], [5.682, 2.248, 15.9], [6.421, 4.0, 16.845], [0.47, 5.686, 12.69], [3.756, 8.602, 15.102], [6.407, 5.186, 15.051], [9.764, 1.06, 14.488], [8.025, 0.598, 18.486], [2.643, 3.396, 14.621], [3.932, 5.927, 18.177], [0.816, 7.561, 13.274], [1.611, 9.356, 18.341]]}, "structure_after_r2SCAN": {"cell_angstrom": [10.5, 10.5, 29.0], "elements": "Si O Si O O Si Si O Si O O O O Si O Si O O O O Si O Si O O Si Si Si O O O O Si O O Si O O O Si O O O Si O Si O O O O O O O Si Si O O O O O O O Si Si Si O Si O O Si O O O Hf O O O Hf Hf O Hf O O O O O O O O O O Hf O O O Hf O O O Hf O O O O O Hf O O O Hf O Hf O Hf Hf O Hf O O O O O Hf Hf O Hf Hf O O O Hf O Hf Hf O O Hf O O O Hf O Hf Hf O O O Sn Zr O O O O O Zr O O Zr O O O Zr O Sn Zr O Zr O", "tags": "000011000110111111111010000111101010110101001101010011001110000000001100122111212212122122211111112122112221221221221211122211112212211221222111111111111111111111111111", "positions_angstrom": [[4.75, 7.036, 8.541], [2.42, 5.132, 5.795], [0.911, 1.338, 6.06], [9.968, 1.146, 5.291], [8.148, 0.725, 12.01], [7.352, 5.698, 9.231], [4.015, 5.354, 6.173], [6.361, 6.863, 8.751], [9.177, 10.267, 5.724], [10.18, 7.946, 9.634], [5.467, 0.833, 11.737], [8.077, 5.046, 7.894], [1.89, 1.081, 13.576], [4.159, 0.616, 10.799], [6.418, 4.753, 10.165], [0.568, 0.123, 13.501], [3.1, 4.466, 10.05], [9.613, 7.685, 12.298], [4.537, 0.62, 9.234], [2.084, 8.763, 9.408], [1.701, 4.707, 9.274], [4.184, 5.686, 7.782], [3.003, 8.311, 10.673], [8.884, 2.545, 8.006], [4.571, 6.675, 5.385], [6.017, 2.934, 6.148], [1.333, 4.062, 6.389], [6.907, 1.44, 11.306], [2.259, 7.496, 11.825], [8.336, 9.15, 10.684], [3.532, 9.723, 11.341], [9.097, 10.41, 7.364], [0.496, 4.001, 11.922], [2.568, 8.235, 5.404], [3.188, 1.892, 10.968], [8.727, 3.839, 7.033], [0.065, -0.196, 11.984], [6.986, 1.282, 9.683], [7.56, 3.459, 5.943], [9.082, 7.714, 10.78], [10.188, 4.301, 6.395], [7.116, 2.941, 11.747], [1.618, 2.688, 5.554], [0.97, 7.788, 8.757], [1.469, 6.248, 8.904], [9.23, -0.042, 11.093], [4.386, 8.223, 7.481], [9.909, 2.904, 12.341], [6.209, 0.022, 7.4], [9.733, 0.758, 9.788], [0.701, 8.116, 7.222], [10.209, 9.089, 5.204], [0.584, 4.084, 10.286], [3.335, 3.466, 11.266], [6.171, 10.5, 5.77], [0.667, 1.459, 7.66], [8.357, 6.358, 10.313], [4.707, 3.862, 11.956], [4.182, 7.407, 10.008], [5.818, 1.536, 5.309], [7.659, 10.104, 5.194], [1.819, 3.884, 7.91], [4.148, 8.184, 5.858], [5.887, 1.155, 8.51], [1.2, 8.951, 5.918], [4.926, 4.071, 5.755], [9.696, 1.158, 8.25], [5.078, 9.391, 5.269], [4.473, 3.446, 19.591], [6.267, 4.292, 11.717], [1.77, 10.483, 5.93], [5.759, 2.565, 7.719], [4.475, 7.031, 19.732], [4.587, 1.795, 23.088], [0.586, 8.799, 21.499], [4.754, 3.841, 14.823], [4.221, 1.876, 17.589], [5.608, 8.754, 19.373], [7.253, 7.045, 21.985], [2.732, -0.114, 16.149], [4.589, 5.294, 23.086], [3.444, 0.046, 23.509], [9.44, 8.873, 17.816], [5.886, 7.044, 23.457], [9.57, 5.458, 17.621], [0.589, 5.297, 21.499], [5.837, 8.798, 21.501], [0.654, 3.335, 14.651], [0.634, 3.545, 23.454], [8.363, 1.795, 21.696], [8.365, 5.296, 21.694], [0.495, 4.842, 16.042], [7.052, 7.228, 19.872], [7.272, 2.377, 14.456], [1.65, 1.825, 17.993], [3.019, 7.01, 18.312], [6.646, 1.024, 17.554], [9.697, 3.654, 19.445], [8.693, 3.546, 23.507], [0.332, 5.332, 19.427], [5.834, 1.796, 21.5], [3.445, 7.046, 23.508], [8.96, 4.053, 15.68], [1.752, 6.988, 19.894], [0.584, 1.794, 21.496], [9.838, 1.794, 23.084], [3.442, 3.546, 23.512], [6.591, 6.596, 15.612], [5.884, 3.544, 23.456], [9.841, 8.794, 23.087], [6.977, -0.008, 19.84], [9.838, 5.294, 23.084], [0.637, 0.046, 23.456], [8.239, 3.72, 17.822], [2.002, 3.546, 21.983], [3.115, 8.796, 21.697], [3.001, 3.535, 18.122], [5.837, 5.295, 21.5], [9.708, 0.078, 19.655], [9.726, 7.079, 19.636], [1.74, 3.654, 19.808], [8.695, 0.047, 23.511], [4.589, 8.796, 23.086], [7.252, 0.046, 21.986], [6.999, 3.351, 19.615], [0.37, 8.858, 19.405], [5.563, 5.193, 19.388], [7.093, 5.467, 18.13], [3.112, 1.796, 21.698], [3.116, 5.294, 21.697], [5.619, 1.729, 19.254], [5.885, 0.047, 23.458], [2.001, 0.045, 21.982], [2.856, 0.138, 18.088], [4.385, 8.419, 17.611], [8.364, 8.796, 21.703], [2.003, 7.045, 21.983], [4.441, -0.025, 19.393], [8.694, 7.043, 23.511], [0.636, 7.047, 23.455], [7.251, 3.545, 21.983], [1.601, 5.433, 17.826], [8.279, 7.116, 18.244], [10.72, 1.855, 19.397], [1.688, 0.063, 19.849], [9.194, 1.802, 17.824], [2.143, 3.672, 12.402], [9.277, 2.569, 14.221], [5.555, 8.304, 15.902], [5.73, -0.322, 15.303], [6.737, 5.151, 12.981], [4.131, 1.461, 14.479], [2.412, 3.808, 16.168], [6.934, 8.696, 17.74], [3.309, 10.03, 14.413], [1.272, 9.213, 13.97], [0.832, 6.42, 15.063], [5.788, 1.742, 15.701], [6.553, 3.441, 16.72], [0.316, 5.42, 12.567], [4.0, 8.161, 14.718], [6.512, 4.701, 14.967], [9.87, 0.687, 14.429], [8.255, -0.002, 18.192], [2.771, 2.933, 14.4], [4.156, 5.31, 17.898], [0.804, 7.244, 13.195], [1.846, 8.746, 18.053]]}, "run_times": ["melt and quench of 2 cells with the learned potential PET-MAD, 64 runs (168 atoms): 4,384 to 7,392 s each on 4 vCPUs (AMD EPYC).", "r²SCAN relaxation, 128 runs (168 atoms): 112 to 1,447 s each on 16 vCPUs (AMD EPYC, Intel Xeon).", "HSE06 single point, 4 runs (168 atoms): 461 to 690 s each on 16 vCPUs (AMD EPYC, Intel Xeon)."]}